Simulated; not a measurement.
{"step": "Rh(MeCp)(chd)* → Rh(MeCp)* + chd*", "covered_by": "O*, 14 in the cell, or 7.9 a nm²", "abbreviations": {"MeCp": "methylcyclopentadienyl, C6H7", "chd": "1,3-cyclohexadiene, C6H8"}, "face": "Rh(211)", "about": "Part of a network of reactions for the thermal atomic layer deposition of Rh on itself. The slab was cut from the crystal at rev-vdW-DF2's lattice (a = 3.811 Å), and is 8.4 Å thick, with its lowest 50% of atoms held. It has (111) terraces three atoms wide, between (100) steps. In rev-vdW-DF2's tests of this slab with Cl, CO and an adatom, a finer k-mesh than the energies' moved an energy of adsorption by up to 0.02 eV (1.3%), a wider cell (where the site was the same) by 0.006 eV (0.4%), and more held layers by 0.03 eV (1.7%), where the percentages are of those energies' mean size. The clean slab has no moment in rev-vdW-DF2, but r²SCAN+rVV10 has a magnetic state that is 2 meV an atom lower, which isn't used.", "method": "Plane-wave PAW DFT in our DFT code. rev-vdW-DF2 made the structures and vibrations, from starts that learned potentials proposed, and r²SCAN+rVV10, optB88-vdW and RPBE are single points on those structures. optB88-vdW is close kin to rev-vdW-DF2, so their agreement shows little. RPBE has no dispersion, so it binds large fragments too weakly, to the slab and to each other. A star marks what is adsorbed. Energies are electronic, with no zero-point energy unless they say so. PET-MAD ran with D3 dispersion. The slab is Rh120, with its lowest 60 atoms held, in a cell of 1.78 nm² by 27.5 Å, with a dipole correction. Its k-mesh is 2×2 shifted for structures and 2×2 shifted for energies, which are extrapolated from a Gaussian smearing of 0.2 eV. Each energy had a search for lower electronic states. rev-vdW-DF2's also tested for a magnet, and the other methods have spin only where it found one. In a bond or a structure the slab's atoms are marked (s) and the layer's (l), and z is from the slab's highest atom under the layer alone. Atoms count as bonded within 1.22 times the sum of their covalent radii plus 0.1 Å, and hollows of different stacking aren't told apart. Wavenumbers are with the slab held still, so by the reduced mass the stretch of a bond to one of its atoms is too low, by up to about half where that atom is much the lighter. The layer is held still too, so the stretch of a heavy atom's bond to one of its light atoms can be several times too low. The layer's copies are spectators, and whatever the equation names is added to them. Every structure has that same count, which stay whole on the slab but are arranged anew, and its energy is taken against the layer alone, as its own search arranged it, which needn't be the lowest way. What is added can squeeze the spectators into the rest of a small cell, which can cost more than on a wide face at this coverage. Only a metal atom that is added, bare or in a complex, may bond to spectators, and not if one of its ligands is their like. Any other bond to one counts as another species, and so as another step. Whether such a layer would form, or last at a process's temperature, isn't tested here. Each reactant and product is at its lowest found, in a cell of its own with the whole layer. But Rh(MeCp)(chd)* was sought by landing the free molecule, so a lower form may lie behind a barrier. A path may pass through such a form, and the values still count from the given one.", "the_layer_alone_in_rev-vdW-DF2": {"copies_by_their_bonds": {"O to 3 Rh": 13, "O to 2 Rh": 1}}, "search": "The learned potential PET-MAD began 32 scans, tried tops in 112 further arrangements of the spectators, and refined the lowest. DFT tried 2 of its lowest paths, and a lower one may exist. Moves between sites, of the spectators too, are taken to be faster than the step.", "known_errors": ["Against 15 barriers of small molecules on Ru, Rh, Ir and NiAl, derived from measurements (three are those of functionals that match molecular beams, one of them RPBE), the mean absolute error was 0.41 eV (46% of the mean size) in rev-vdW-DF2, 0.50 (55%) in r²SCAN+rVV10, 0.35 (39%) in optB88-vdW and 0.16 (18%) in RPBE. On average rev-vdW-DF2 put the 7 from the gas 0.56 eV (77%) too low, the 5 splittings on the surface 0.29 eV (31%) too low and the 3 recombinations 0.28 eV (22%) too high. In rev-vdW-DF2, 29 differences between them of over 0.2 eV (0.87 on average) were 58% off, and 86% had the right sign. So rev-vdW-DF2 missed our pass mark (0.2 eV and 25%, with differences under 50% off and 85% right in sign). RPBE met it. Trends between faces are barely tested. No measured case had a halogen, a precursor or a large ligand, or was on Mo or a silicide.", "In all 26 whole reactions that were checked against tabulated enthalpies (of metal halides, carbonyls and RuO₄), all four methods put the way from the gaseous precursor to the film too far uphill, by a mean 1.6 to 1.9 eV a molecule (47% to 57% of the mean size). Their spread doesn't show this error, and how it's shared among the steps is unknown.", "That check is of clean faces. Among spectators only two values were checked, water's binding among O on Ru and CO's barrier to burning among O on Rh (with 0.44 of a layer, against the measured 0.5), and the mean absolute error was 0.18 eV (20% of the mean size) in rev-vdW-DF2, 0.33 (37%) in r²SCAN+rVV10, 0.18 (21%) in optB88-vdW and 0.27 (30%) in RPBE. These are too few for a pass.", "A lower arrangement may exist. A fragment that is no step's reactant has seldom had such a start.", "Of 161 random states and tops on covered faces, a search twice as long from another seed found one lower by over 0.1 eV for 29 (18%), by 1.12 eV at most, and only a higher one for 25. It found one for 1 of the 2 that had none.", "In 14 random cases with no spin in the narrower cells, VASP's r²SCAN+rVV10 gave the saddles' heights over their two ends within 0.008 eV of this program's on average (1.0% of their mean size), and 0.04 eV at worst."], "outcome": "The top is a saddle that was converged on DFT's forces, with a negative curvature along its mode. DFT relaxations from its two sides gave the structures before and after it. Those could stop at 0.05 eV/Å, so either may be a shelf and no true minimum.", "top_above_the_reactants_eV": {"clean": {"rev-vdW-DF2": 0.25, "r²SCAN+rVV10": 0.36, "optB88-vdW": 0.22, "RPBE": -0.08}}, "top_above_the_free_molecule_eV": {"clean": {"rev-vdW-DF2": -3.06, "r²SCAN+rVV10": -3.59, "optB88-vdW": -3.01, "RPBE": -0.05}}, "entrance": "PET-MAD pressed the molecule through the layer onto the slab and lifted it off in several ways, and DFT relaxed only the highest point of the lowest one or two, with the height of its centre held and springs that keep its bonds from stretching far, which can raise it. A point whose layer then moved by over 0.8 Å is passed over, so the easiest way in may be lower. It lay 3.1 Å from the slab, and at -0.57 eV against the free molecule in rev-vdW-DF2. So no clear barrier over the gas was seen, but the potential may hide one further in.", "rates": {"about": "By transition-state theory, at kT/h over the highest in free energy of the top and the two sides, with no tunnelling, diffusion or count of equivalent paths. Where two fragments meet, a constant is per site, and is to be multiplied by both coverages. The adsorbate's atoms vibrate harmonically on a rigid slab, with imaginary modes and those under 50 cm⁻¹ raised to that, which understates the entropy of what is loosely bound. They leave out the layer's own vibrations and the entropy of its arrangements. The products apart have no energy here, so no rise to them is counted.", "°C": [200, 300, 400], "from_the_gas": {"about": "Of an ideal gas that is trapped at every collision, and then either leaves or takes this step, on 15 sites a nm². It assumes a free way to where the path begins, which may be a ready hole in the layer, so the real chance may be orders of magnitude lower.", "collisions_per_site_and_s_at_10_Pa": [5000.0, 4500.0, 4200.0], "log10_chance_per_collision_if_the_way_in_is_free": {"rev-vdW-DF2": [-4.0, -4.5, -4.8], "r²SCAN+rVV10": [0.0, 0.0, -0.2], "optB88-vdW": [-2.1, -2.9, -3.4], "RPBE": [-41.3, -35.3, -31.0], "range": [41.3, 35.3, 30.8], "range_without_RPBE": [4.0, 4.5, 4.6]}}}, "in_rev-vdW-DF2": {"apart": {"Rh(MeCp)(chd)*": "Rh to 5 Rh; C to 1 Rh (×6)"}, "along_the_path": {"before": {"eV_against_the_top_on_the_structures_mesh": -0.67, "parting_Rh1–C19_Å": 2.22, "bonded": "Rh to 5 Rh; C to 1 Rh (×6)"}, "top": {"eV_against_the_top_on_the_structures_mesh": 0.0, "parting_Rh1–C19_Å": 2.52, "bonded": "Rh to 5 Rh; C to 1 Rh (×6)"}, "after": {"eV_against_the_top_on_the_structures_mesh": -0.47, "parting_Rh1–C19_Å": 4.66, "bonded": "Rh to 5 Rh; C to 1 Rh (×6)"}}, "at_the_top": {"bonds_to_the_slab_Å": {"Rh1–Rh(s)": [2.56, 2.62, 2.65, 2.65, 2.74], "C6–Rh(s)": [2.07], "C7–Rh(s)": [2.15], "C11–Rh(s)": [2.12], "C13–Rh(s)": [2.3], "C15–Rh(s)": [2.33], "C27–Rh(s)": [2.26]}, "own_bonds_Å": {"C2–C6": 1.52, "C6–C7": 1.5, "Rh1–C9": 2.09, "C7–C9": 1.48, "C9–C11": 1.49, "C6–C13": 1.48, "C11–C13": 1.48, "C15–C17": 1.45, "Rh1–C19": 2.52, "C17–C19": 1.38, "C19–C21": 1.51, "C21–C24": 1.54, "C15–C27": 1.41, "C24–C27": 1.52}, "bader_charge_e": 0.19, "bader_charges_e": {"Rh1": 0.17, "C2": 0.03, "C6": -0.04, "C7": -0.08, "C9": -0.09, "C11": -0.09, "C13": -0.09, "C15": -0.08, "C17": -0.04, "C19": -0.09, "C21": 0.05, "C24": 0.06, "C27": -0.07}, "work_function_eV": {"the_layer_alone": 5.82, "with_it": 4.7}, "wavenumbers_cm-1": "21i 63 89 98 111 120 141 164 180 194 210 226 227 261 272 295 323 364 392 427 495 525 534 548 574 664 690 728 741 743 781 808 815 841 872 889 892 896 919 948 953 967 974 984 995 1007 1031 1058 1086 1115 1146 1159 1192 1207 1215 1222 1263 1283 1302 1311 1341 1348 1370 1408 1418 1421 1426 1442 1505 2888 2911 2934 2944 2960 2964 2970 2979 3015 3018 3019 3028 3033 3051 3079", "to_the_nearest_spectators_Å": ["H16–O(l) 2.11", "H12–O(l) 2.36", "C7–O(l) 2.72"]}}, "notes": ["Rh(MeCp)(chd)* is bound differently on the clean face (Rh to 5 Rh; C to 1 Rh (×5)), so the two faces' values are of unlike states.", "On the clean face, the reactants are still whole on both sides of the saddle, so it only changes how they're bound.", "The two faces' tops are bound in unlike ways, so their difference includes a change of path.", "Where a top lies below the reactants or the products, the barrier is only the rise to the higher of those.", "In RPBE the reactant lies above the free molecule at this structure, so barriers and rates from that state mean little there."], "doubts": ["Some of these results are doubtful; see the notes after them."], "notes_on_the_results": {"doubts": ["Rh(MeCp)(chd)* on the clean face has a ring that lies on the slab, and holds its Rh by only one carbon, so it's well on the way to splitting.", "The top, with the layer, moves an atom of the slab by about 0.87 Å, so it doesn't simply lie on the face as that was cut."]}, "run_times": ["a search for a fragment's layers with the learned potential PET-MAD (160 atoms): 5,590 s on 16 vCPUs (Intel Xeon).", "anneals by molecular dynamics, and relaxations with a learned potential, and not DFT (134 atoms): 45 s on one shared H100.", "relaxations with a learned potential, and not DFT (134 atoms): 1 s on one shared H100.", "rev-vdW-DF2 relaxation of a slab in our DFT code, 5 runs (134 atoms): 206 to 1,100 s each on 16 vCPUs (AMD EPYC, Intel Xeon).", "rev-vdW-DF2 single point on a slab in our DFT code, with a search for lower electronic states, 4 runs (134 to 162 atoms): 84 to 1,920 s each on 16 vCPUs (AMD EPYC, Intel Xeon).", "a search for a fragment's poses with the learned potential PET-MAD (148 atoms): 2,821 s on 16 vCPUs (AMD EPYC).", "a search for a step's saddles with the learned potential PET-MAD, 2 runs (148 to 162 atoms): 3,860 to 6,143 s each on 16 vCPUs (AMD EPYC, Intel Xeon).", "a search for a fragment's poses among spectators with the learned potential PET-MAD (162 atoms): 3,549 s on 16 vCPUs (Intel Xeon).", "rev-vdW-DF2 search for a saddle and its ends in our DFT code, with the learned potential PET-MAD choosing the steps (162 atoms): 10,830 s on 16 vCPUs (AMD EPYC).", "r²SCAN+rVV10 single point on a slab in our DFT code, with a search for lower electronic states, 2 runs (134 to 162 atoms): 945 to 1,104 s each on 16 vCPUs (Intel Xeon).", "optB88-vdW single point on a slab in our DFT code, with a search for lower electronic states, 2 runs (134 to 162 atoms): 98 to 166 s each on 16 vCPUs (AMD EPYC, Intel Xeon).", "RPBE single point on a slab in our DFT code, with a search for lower electronic states, 2 runs (134 to 162 atoms): 69 to 108 s each on 16 vCPUs (AMD EPYC).", "rev-vdW-DF2 force constants of an adsorbate by finite differences in our DFT code, 5 runs (162 atoms): 1,958 to 4,296 s each on 16 vCPUs (AMD EPYC, Intel Xeon)."]}